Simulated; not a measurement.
{"formula": "Sr3TeS2", "space_group": "P-3m1", "property": "large polarons", "method": {"name": "r²SCAN+rVV10, by Fröhlich's model and Feynman's solution of it, from the band masses, the Born charges and the vibrations at Γ, with the response to a field in r²SCAN", "program": "dft", "known_error": "In our tests on six simple semiconductors and halides, the electrons' coupling lay within 20% of the value that follows from measurements in five (listed by Devreese, arXiv:cond-mat/0004497) and was half of it in CuCl (whose measured phonon we took from memory), and holes, edges of d or f bands and compounds of Pb, Bi or Po weren't tested."}, "notes": ["Spin–orbit coupling is left out. Where an edge is made of the levels of Te, other than s levels, it can change that carrier's mass severalfold, and the other values change with the mass.", "Masses are in electron masses, at the polar phonons' energy from each band edge, and α is the Fröhlich coupling. The model leaves out short-range forces, which can trap a carrier whatever its α.", "The remaining notes are on the crystal's structure and ground state.", "The gap in r²SCAN+rVV10 is typically 20 to 30% too narrow, by our tests.", "With spin–orbit coupling a gap in r²SCAN+rVV10 is usually too narrow, so it needn't be nearer the real one than the gap without."], "structure": {"cell": {"a": 4.396, "c": 10.84}, "sites": [["Sr", "1a", 0, 0, 0], ["Sr", "2d", "1/3", "2/3", 0.3116], ["Te", "1b", 0, 0, 0.5], ["S", "2d", "1/3", "2/3", 0.8441]], "relaxed_in": "r²SCAN+rVV10", "starting_structure": "a calculated one from the Open Quantum Materials Database"}, "values": {"electron_frohlich_coupling": 1.61, "electron_polaron_binding_meV": 50, "electron_polaron_mass_m_e": 0.56, "hole_frohlich_coupling": 2.26, "hole_polaron_binding_meV": 71, "hole_polaron_mass_m_e": 1.4, "mean_longitudinal_polar_phonon_meV": 30}, "ground_state": {"method": "r²SCAN+rVV10", "program": "dft", "energy_above_hull_meV_per_atom": 37, "magnetic_order": "none"}, "notes_on_the_results": {"notes": ["ε∞ is 4.77 and ε₀ is 10.6, and 1/ε∞ − 1/ε₀, as a mean over directions, is 0.115. The longitudinal polar modes that screen most lie at about 32 meV.", "Electrons, at M: the conductivity mass is 0.39, and α uses ⟨√m⟩² = 0.44. Summed over the polar modes, α is 1.61, and with a mean phonon of 30 meV the length √(ħ/2mω) is 16.9 Å. The polaron is bound by 50.2 meV, and its mass is 0.56. With the band's anisotropy, the coupling is taken to add to the polaron's mass as α = 1.81 would in a round band. By direction and band, the masses run from about 0.28 to 1.3 or more, so one mass stands for them only roughly.", "Holes, at Γ: the conductivity mass is 0.85, and α uses ⟨√m⟩² = 0.85, over 2 bands. Summed over the polar modes, α is 2.26, and with a mean phonon of 31 meV the length √(ħ/2mω) is 12.1 Å. The polaron is bound by 71.0 meV, and its mass is 1.4. With the band's anisotropy, the coupling is taken to add to the polaron's mass as α = 2.54 would in a round band. The bands' mixing, which is left out, would make the polaron heavier. By direction and band, the masses run from about 0.24 to 3.0 or more, so one mass stands for them only roughly."]}, "run_times": {"this_property": ["r²SCAN+rVV10 finite-difference Γ-point phonons with their ground state (6 atoms, 72 k-points): 34 s on 16 vCPUs (Intel Xeon).", "r²SCAN DFPT permittivity and Born charges with their ground state (6 atoms, 72 k-points, further k-points of its own for the field's response): 49 s on 4 vCPUs (Intel Xeon).", "r²SCAN+rVV10 single point with band energies, 2 runs (6 atoms, 81 k-points): 16 s (bands at 98 k-points) and 17 s (bands at 56 k-points) on 4 vCPUs (Intel Xeon).", "Together these used 15 vCPU-minutes."]}}